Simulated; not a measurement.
{"formula": "C12H26N6O8", "space_group": "P-1", "property": "band gap under pressure", "method": {"name": "r²SCAN+rVV10, from cells of slightly less and more volume with the shape and atoms relaxed, at 0 K", "program": "dft", "known_error": "In our tests of r²SCAN on nine mostly stiff crystals without moments, the gap's dE/d ln V was on average 1.0 eV from the measured one and its dE/dP 7 meV per GPa, though a soft crystal's error per GPa can be many times that."}, "notes": ["Its molecules, chains or layers are only weakly bound to one another, so the modulus, and any slope per GPa, is rough.", "The remaining notes are on the crystal's structure and ground state.", "The gap in r²SCAN+rVV10 is typically 20 to 30% too narrow, by our tests."], "caution": "Some of these results are doubtful; see the notes after them.", "values": {"gap_slope_with_pressure_meV_per_GPa": -56.8, "gap_slope_with_log_volume_eV": 1.02, "least_direct_gap_slope_with_log_volume_eV": 0.38, "hydrostatic_bulk_modulus_GPa": 18.0}, "structure": {"cell": {"a": 5.148, "b": 8.395, "c": 10.341, "alpha": 69.65, "beta": 76.22, "gamma": 88.8}, "sites": [["C", "2i", 0.0251, 0.717, 0.1559], ["C", "2i", 0.0442, 0.5316, 0.2416], ["C", "2i", 0.1359, 0.2475, 0.9538], ["C", "2i", 0.2336, 0.5258, 0.3346], ["C", "2i", 0.2588, 0.3554, 0.4427], ["C", "2i", 0.3924, 0.8822, 0.7424], ["H", "1a", 0, 0, 0], ["H", "1h", 0.5, 0.5, 0.5], ["H", "2i", 0.0621, 0.2145, 0.7726], ["H", "2i", 0.1196, 0.4611, 0.1706], ["H", "2i", 0.1532, 0.5267, 0.6922], ["H", "2i", 0.119, 0.814, 0.6506], ["H", "2i", 0.1754, 0.6133, 0.3926], ["H", "2i", 0.2264, 0.7782, 0.1007], ["H", "2i", 0.2186, 0.0278, 0.5847], ["H", "2i", 0.2883, 0.6257, 0.8496], ["H", "2i", 0.3339, 0.0073, 0.1958], ["H", "2i", 0.4348, 0.5743, 0.2675], ["H", "2i", 0.4535, 0.8722, 0.3395], ["H", "2i", 0.4677, 0.2914, 0.0977], ["O", "2i", 0.1314, 0.2249, 0.4568], ["O", "2i", 0.136, 0.0894, 0.0321], ["O", "2i", 0.2624, 0.3631, 0.9663], ["O", "2i", 0.4208, 0.3558, 0.5215], ["N", "2i", 0.2362, 0.9082, 0.6528], ["N", "2i", 0.4035, 0.7286, 0.8373], ["N", "2i", 0.4585, 0.9868, 0.2618]], "relaxed_in": "r²SCAN+rVV10", "starting_structure": "a measured one from the Crystallography Open Database"}, "ground_state": {"method": "r²SCAN+rVV10", "program": "dft", "energy_above_hull_meV_per_atom": 77, "band_gap_eV": 5.39, "magnetic_order": "none"}, "notes_on_the_results": {"notes": ["With 2% less and more volume (steps of 0.02 in ln V), and the shape and atoms relaxed, the pressure changes by +0.39 and −0.33 GPa, which is a bulk modulus of 18.0 GPa. Each 1% of volume changes a by 0.58%, b by 0.18% and c by 0.13%, and the angles too.", "The r²SCAN+rVV10 gap changes by −23 meV when squeezed and by +18 meV when stretched, so dE/d ln V is 1.02 eV and dE/dP is −56.8 meV per GPa.", "The least direct gap changes by −11 meV when squeezed and by +4 meV when stretched, so its dE/d ln V is 0.38 eV and its dE/dP is −21.3 meV per GPa. The two sides differ, so that slope is rough.", "A slope of under 1 eV in the volume is within the method's error, so even its sign is unsure.", "The remaining notes are on the crystal's structure and ground state.", "Its volume ends 5% smaller than in the measured structure from which it began. The calculation leaves out thermal and zero-point expansion."]}, "run_times": {"this_property": ["r²SCAN+rVV10 relaxation in a fixed cell, 11 runs (52 atoms, 112 k-points): from 20 s (1 step) to 56 s (7 steps) on 16 vCPUs (AMD EPYC), summing to 7.3 min.", "r²SCAN+rVV10 single point with band energies, 3 runs (52 atoms, bands at 80 k-points): from 12 s (36 k-points) to 16 s (24 k-points) on 16 vCPUs (AMD EPYC), summing to 42 s.", "Together these used 2.1 vCPU-hours."]}}